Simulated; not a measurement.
{"formula": "Ag6PaCl12", "space_group": "R-3", "property": "orbital make-up of the electronic states", "method": {"name": "r²SCAN+rVV10, with Löwdin's projections of the states", "program": "our DFT code", "known_error": "In our tests on 61 crystals, our DFT code and VASP agreed within 0.05 eV on a centre and 1 point on a share nine times in ten, but another choice of orbitals often changes a share by 10 to 60% of itself, and typically moves a centre by 0.1 eV, or by 0.3 for an early metal's d and 0.7 for a metal's p."}, "notes": ["Our DFT code projects the states on free atoms' orbitals, made orthogonal by Löwdin's method, and our own script averages over energy, so counts and shares are approximate.", "A shell's centre is the mean energy of the middle 80% of its filled states, over all its element's atoms, and its marks are the means around their 10% and 90% points. Its count includes its share of the bonds, so a formally empty shell has one too.", "Energies are from the Fermi level, and states are counted down to −12 eV, or −17 for Pa 6d and Cl 3p. A shell may have gaps between its marks, so its centre is a mean and needn't be a level. Weight in a distant band can pull a mark far out, and the centre too.", "In reality the 5f states of Pa are much changed by spin–orbit coupling and by correlation, which are left out, so their figures are only a rough guide.", "Densities of states are of both spins, and are converged to about 5%, except beside narrow peaks and in dips. Those at the Fermi level are averaged over about 0.1 eV, so beside a steep edge they take in its tail.", "The rest of the states lies in shells that aren't named, such as most elements' outer s, or in no orbital, as between the atoms. Most metals' empty p shells aren't projected on, so their neighbours' counts and shares take in part of that weight.", "The d shell of Pa is wide enough to take in part of the neighbours' states, so its weight in the filled states and at the Fermi level can be too high.", "The remaining notes are on the crystal's structure and ground state.", "Few compounds of Pa have been made, so a missing competing phase is likelier than usual."], "caution": "The crystal's structure or ground state is in some doubt; see the notes after the results.", "structure": {"cell": {"a": 11.664, "c": 11.797}, "sites": [["Ag", "18f", 0.0042, 0.2429, 0.6195], ["Pa", "3a", 0, 0, 0], ["Cl", "18f", -0.0007, 0.2017, 0.3827], ["Cl", "18f", 0.016, 0.1837, 0.872]], "relaxed_in": "r²SCAN+rVV10", "starting_structure": "a calculated one from the Alexandria database"}, "values": {"filled_shells": {"Ag 4d": {"electrons_per_atom": 9.8, "centre_eV": -2.17, "lower_mark_eV": -3.9, "upper_mark_eV": -0.8}, "Pa 6d": {"electrons_per_atom": 2.5, "centre_eV": null, "lower_mark_eV": null, "upper_mark_eV": -2.5}, "Pa 5f": {"electrons_per_atom": 1.6, "centre_eV": -2.69, "lower_mark_eV": -3.8, "upper_mark_eV": -0.9}, "Cl 3p": {"electrons_per_atom": 5.4, "centre_eV": -3.03, "lower_mark_eV": -4.6, "upper_mark_eV": -0.8}}, "states_at_the_fermi_level_per_eV_per_atom": 0.48, "mean_states_per_eV_per_atom_in_ranges_from_the_fermi_level": {"−1.5 to 0 eV": 0.94, "−0.3 to 0 eV": 0.77, "0 to 0.3 eV": 0.18, "0 to 1.5 eV": 0.24}, "shares_at_the_fermi_level_percent": {"Cl 3p": 48, "Ag 4d": 47, "Pa 5f": 1, "Pa 6d": 1, "the rest": 4}, "states_at_the_fermi_level_per_eV_per_atom_of_its_element": {"Ag 4d": 0.7, "Pa 6d": 0.048, "Pa 5f": 0.11, "Cl 3p": 0.36}}, "ground_state": {"method": "r²SCAN+rVV10", "program": "our DFT code", "energy_above_hull_meV_per_atom": 38, "magnetic_order": "none"}, "notes_on_the_results": {"notes": ["Part of Pa 6d lies far down, among the s bands, which pull its lower mark down to −15.6 eV, and can pull its centre too, which comes out at −6.33 eV, so neither is given as a value.", "Within 1.5 eV of the Fermi level the density of states, per eV and atom and averaged over about 0.1 eV, is highest (1.66) at the upper end of that range. Unaveraged, it is under 0.002, as in a gap or a very light band, from about +0.23 to +1.18 eV.", "The remaining notes are on the crystal's structure and ground state.", "The crystal's strongest bonds, judged by their lengths, formed layers before its relaxation, and now form a three-dimensional network.", "The ground state's Fermi level lies about 0.2 eV below a gap of about 0.9 eV, with 1 hole between them for every 19 atoms.", "By the formula's charges, there are holes on its Ag or its anions, which r²SCAN+rVV10 may spread too far. So the real crystal may have moments or a gap, as most other salts with such holes do in our calculations."]}, "run_times": {"this_property": ["Our DFT code, r²SCAN+rVV10 single point with density of states (19 atoms, 5×5×5 k-mesh, 9×9×9 k-mesh for the density of states): 82 s on 16 vCPUs (Intel Xeon)."]}}